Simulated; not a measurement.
{"formula": "ZrRhPdAu", "space_group": "Pmmm", "property": "electric field gradients and quadrupole couplings", "method": {"name": "r²SCAN", "program": "our DFT code", "known_error": "These runs use's own PAW data, which differ from the ground state's."}, "notes": ["The gradients are for atoms at rest. Vzz is the tensor's principal value of largest size. A coupling is the size of eQVzz/h, for the isotope's tabulated quadrupole moment Q (Stone, IAEA, INDC(NDS)-0833, 2021).", "Spin–orbit coupling is left out, which can move the gradients at and beside Au. In our tests it moved some heavy elements' by next to nothing, and Bi's in Bi₂Se₃ by over half."], "caution": "Some of these results are doubtful; see the notes after them.", "structure": {"cell": {"a": 3.828, "b": 4.014, "c": 4.239}, "sites": [["Zr", "1a", 0, 0, 0], ["Rh", "1f", 0.5, 0.5, 0], ["Pd", "1d", 0.5, 0, 0.5], ["Au", "1g", 0, 0.5, 0.5]], "relaxed_in": "r²SCAN", "starting_structure": "a calculated one from the Alexandria database"}, "values": {"sites": {"Zr": {"Vzz_1e21_V_per_m2": -0.62, "asymmetry": 0.15, "isotope": "91Zr", "quadrupole_coupling_size_MHz": 2.63, "highest_NQR_line_MHz": 0.787}, "Rh": {"Vzz_1e21_V_per_m2": -8.72, "asymmetry": 0.02}, "Pd": {"Vzz_1e21_V_per_m2": -6.92, "asymmetry": 0.54, "isotope": "105Pd", "quadrupole_coupling_size_MHz": 110, "highest_NQR_line_MHz": 31.5}, "Au": {"Vzz_1e21_V_per_m2": 9.14, "asymmetry": 0.98, "isotope": "197Au", "quadrupole_coupling_size_MHz": 121, "highest_NQR_line_MHz": 69.4}}}, "ground_state": {"method": "r²SCAN", "program": "our DFT code", "energy_above_hull_meV_per_atom": 0, "magnetic_order": "none"}, "notes_on_the_results": {"notes": ["By Löwdin's projections in our DFT code, Au's d orbitals hold 9.57 electrons, and dxy + dx²−y² − (dxz + dyz)/2 − dz² is +0.02, with z along the axis of Vzz. These counts move charge from anions to cations, so they compare only between sites with like neighbours, and to about 0.03 electron. A positive imbalance makes Vzz more positive, but uneven p orbitals, which aren't counted, often outweigh it.", "The gradient at Pd is what is left of large parts that cancel. In our repeats of gradients over 0.3 × 10²¹ V/m² that passed our other checks, our DFT code's and VASP's sizes differed by over a quarter at 3 of 36 sites of Pd.", "The gradient at Au is less sure than the known error says. Those of linear gold(I) were 11 to 38% too small, and those of square-planar gold(III) up to 1.9 mm/s off, most of all where the measured one is near zero.", "At Zr, Rh and Pd, a coarser mesh of k-points may change the gradient by up to a quarter, or by 0.04 × 10²¹ V/m² where it is small.", "Where the asymmetry is near 1, Vzz's sign and axis say little."]}, "run_times": {"this_property": ["Our DFT code, r²SCAN single point with electric field gradients (4 atoms, 15,120 k-points): 1.9 min on 4 vCPUs (Intel Xeon).", "Our DFT code, r²SCAN single point with electric field gradients on a coarser k-mesh as a check (4 atoms, 5,880 k-points): 41 s on 4 vCPUs (Intel Xeon).", "Our DFT code, r²SCAN single point (4 atoms, 3,168 k-points): 37 s on 4 vCPUs (AMD EPYC).", "Together these used 13 vCPU-minutes."]}}